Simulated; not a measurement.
{"material": "amorphous Zn₅₆Ga₂₉Zr₁₅ oxide", "family": "amorphous oxide semiconductors", "design": {"base": "Zn", "second": "Zr", "second_percent": 15, "third": "Ga", "third_percent": 29, "fourth": null, "fourth_percent": 0}, "nominal_atomic_percent": {"Ga": 12.64, "O": 56.43, "Zn": 24.4, "Zr": 6.54}, "method": "One cell of this glass, which learned potentials quenched from the melt and DFT then relaxed. One cell's values scatter about the glass's. Springs kept the hot anions from pairing. So fast a quench leaves more disorder than a real glass has, and the composition may really crystallise or unmix. VASP then calculated the cells in r²SCAN+rVV10 at one k-point, without spin. A cell counts as relaxed if no force is over 0.15 eV/Å. A learned potential proposes how the ions follow a strain or a field, and directions in which it slides are pinned. That can leave one cell's modulus a fifth too high. The moduli are Voigt's averages, an upper bound. Neighbours are counted within 1.32 times the cation's usual distance to its three nearest anions, and their means are over the cations. The mean bond length averages each kind of bond's median. The formation energy is from the elements' crystals and molecules, whose runs had their own cutoff and k-meshes, with no correction. The electrons' responses are plain r²SCAN's. The spectrum is of independent electrons on a finer mesh, with the empty bands raised by HSE06's shift. Tauc's line is fitted where α is 30,000 to 200,000 per cm, and no gap is given where it ends well below the cells' lowest transitions. The index is at 633 nm, from ε∞ in a finite field, with that spectrum's dispersion.", "check_against_measurements": {"summary": "Against measurements on dense films and bulk glasses of oxides and oxynitrides, this method's mean error, and its root-mean-square error in a change, were: density 1% low and 5% (45 cases); Young's modulus 18% low and 21% (29 cases); index 1% high and 3% (34 cases); dielectric constant κ 3% low and 37% (76 cases); Tauc gap 13% low and 23% (31 cases, and 1 with no value). Over amorphous materials of all sorts, they were 1% high and 2% for 50 bond lengths, and 1% high and 13% for 53 coordination numbers. No formation energy or thermal conductivity was compared.", "properties": {"density": {"bar": "met", "least_change_taken_as_resolved": "12%"}, "Young's modulus": {"bar": "missed, with an error in a change of 21% (23% among films), against a bar of 11% and 64% for predicting no change", "least_change_taken_as_resolved": "26%"}, "refractive index": {"bar": "missed, with an error in a change of 4.1% among films, against a bar of 3.5% and 19% for predicting no change", "least_change_taken_as_resolved": "7%"}, "dielectric constant κ": {"bar": "missed, with an error in a change of 37% (45% among films), against a bar of 15% and 90% for predicting no change", "least_change_taken_as_resolved": "57%"}, "mean bond length": {"bar": "missed, with an error in a change of 2.7% among films, against a bar of 2% and 22% for predicting no change", "least_change_taken_as_resolved": "4%"}, "mean coordination number": {"bar": "missed, with an error in a change of 13% (15% among films), against a bar of 10% and 69% for predicting no change", "least_change_taken_as_resolved": "17%"}}}, "atoms_in_the_cell": {"Ga": 14, "O": 58, "Zn": 25, "Zr": 6}, "density_g_per_cm3": 5.462, "youngs_modulus_gpa": 107.579, "mean_coordination": 4.578, "mean_bond_length_angstrom": 1.988, "formation_energy_ev_per_atom": -2.061, "bulk_modulus_gpa": 103.499, "shear_modulus_gpa": 40.542, "failures": [], "structure_from_the_learned_potential": {"cubic_cell_side_angstrom": 10.771, "positions_angstrom": {"Ga": [[4.114, 0.55, 5.894], [7.894, 2.897, 3.361], [9.43, 7.943, 5.298], [6.581, 8.779, 1.631], [9.721, 5.038, 9.66], [0.567, 1.319, 0.938], [8.216, 0.625, 0.688], [4.342, 0.636, 2.654], [7.294, 3.263, 0.166], [5.472, 5.701, 0.672], [2.448, 3.242, 6.073], [1.72, 1.485, 3.557], [0.804, 6.38, 0.729], [5.5, 3.557, 5.896]], "O": [[8.064, 2.316, 1.596], [4.989, 8.165, 6.001], [8.573, 10.232, 2.491], [4.046, 4.716, 1.456], [10.362, 8.485, 3.774], [8.144, 9.337, 5.835], [0.398, 2.343, 2.428], [2.328, 7.109, 5.498], [3.374, 3.835, 9.341], [7.931, 6.687, 5.098], [7.041, 7.054, 8.185], [9.099, 9.258, 9.096], [5.53, 2.878, 10.721], [1.712, 1.982, 7.519], [4.832, 6.342, 3.599], [8.519, 1.508, 4.414], [1.686, 2.179, 10.55], [7.874, 7.44, 2.143], [9.117, 4.369, 3.399], [0.519, 0.458, 4.769], [5.528, 7.581, 0.712], [6.875, 4.768, 1.351], [6.057, 9.002, 3.413], [10.754, 8.654, 6.638], [1.706, 4.645, 7.127], [1.186, 2.957, 4.752], [2.507, 7.3, 8.226], [10.072, 6.214, 8.264], [6.042, 0.991, 3.097], [7.888, 4.426, 9.502], [2.932, 10.261, 6.904], [3.737, 4.108, 4.926], [1.299, 10.725, 2.109], [3.274, 2.136, 2.29], [0.268, 8.252, 0.866], [10.522, 6.339, 5.361], [9.98, 0.378, 0.235], [4.098, 10.246, 1.234], [5.276, 9.345, 8.618], [6.367, 3.608, 4.226], [7.779, 1.684, 9.861], [6.851, 10.133, 0.429], [1.209, 5.769, 2.524], [5.894, 0.151, 5.822], [9.435, 1.059, 7.248], [4.035, 1.147, 9.586], [9.777, 5.783, 0.556], [2.739, 8.278, 2.978], [3.307, 0.423, 4.227], [4.144, 2.286, 6.557], [5.038, 5.853, 9.649], [1.793, 9.976, 9.999], [10.155, 3.3, 9.165], [5.376, 5.295, 6.628], [9.127, 3.556, 6.421], [1.17, 5.244, 10.017], [6.463, 3.075, 7.533], [2.621, 7.15, 0.501]], "Zn": [[9.076, 5.029, 5.304], [6.358, 9.439, 6.973], [6.469, 6.881, 6.34], [9.503, 8.417, 1.978], [10.355, 10.461, 3.285], [6.354, 5.075, 8.406], [8.519, 5.563, 1.956], [2.43, 0.476, 8.675], [10.678, 9.558, 10.058], [5.753, 7.735, 9.526], [3.052, 6.019, 9.592], [8.799, 7.532, 8.588], [5.251, 10.599, 10.214], [3.726, 8.54, 7.513], [1.246, 9.967, 5.987], [4.773, 4.213, 3.233], [3.207, 6.392, 2.287], [3.881, 5.999, 5.487], [1.149, 7.25, 3.922], [4.25, 8.388, 4.165], [4.914, 2.519, 8.567], [9.368, 9.992, 7.358], [6.66, 6.97, 3.658], [0.367, 4.12, 3.181], [10.149, 1.992, 5.59]], "Zr": [[1.021, 6.581, 7.047], [2.35, 9.183, 1.072], [8.492, 2.566, 8.11], [1.396, 3.426, 8.882], [3.641, 2.829, 0.352], [7.258, 10.699, 4.214]]}}, "structure_relaxed_by_dft": {"cubic_cell_side_angstrom": 10.75, "positions_angstrom": {"Ga": [[4.112, 0.49, 5.868], [7.833, 2.847, 3.331], [9.424, 7.893, 5.242], [6.568, 8.758, 1.694], [9.651, 5.108, 9.589], [0.578, 1.369, 0.911], [8.176, 0.587, 0.655], [4.392, 0.669, 2.665], [7.31, 3.325, 0.131], [5.475, 5.712, 0.648], [2.48, 3.207, 6.089], [1.746, 1.482, 3.528], [0.718, 6.417, 0.673], [5.493, 3.431, 5.909]], "O": [[7.998, 2.294, 1.529], [4.924, 7.959, 6.023], [8.551, 10.218, 2.448], [4.087, 4.712, 1.473], [10.357, 8.453, 3.714], [8.243, 9.357, 5.682], [0.445, 2.385, 2.405], [2.288, 7.076, 5.517], [3.141, 4.142, 9.573], [7.889, 6.638, 5.178], [7.029, 7.712, 8.015], [9.153, 9.328, 9.09], [5.548, 3.309, 10.276], [1.739, 2.018, 7.563], [4.801, 6.344, 3.611], [8.527, 1.503, 4.413], [1.75, 2.188, 10.513], [7.838, 7.423, 2.253], [9.083, 4.316, 3.389], [0.547, 0.429, 4.721], [5.516, 7.59, 0.742], [6.871, 4.761, 1.355], [6.015, 9.019, 3.465], [10.726, 8.578, 6.616], [1.702, 4.621, 7.117], [1.222, 2.938, 4.742], [2.384, 7.321, 8.22], [9.803, 6.137, 8.014], [6.083, 1.044, 3.135], [7.852, 4.423, 9.386], [2.884, 10.235, 6.866], [3.747, 4.151, 4.966], [1.277, 10.727, 2.075], [3.352, 2.16, 2.215], [0.253, 8.305, 0.83], [10.522, 6.278, 5.263], [9.95, 0.499, 0.148], [4.084, 10.174, 1.321], [5.003, 9.378, 8.679], [6.364, 3.615, 4.241], [7.575, 1.631, 9.757], [6.803, 10.082, 0.439], [1.168, 5.751, 2.448], [5.888, 0.007, 5.871], [9.571, 1.029, 7.241], [4.148, 1.221, 9.659], [9.619, 5.922, 0.514], [2.708, 8.249, 2.981], [3.313, 0.41, 4.184], [4.135, 2.213, 6.49], [5.07, 5.987, 9.59], [1.888, 10.018, 9.996], [10.112, 3.273, 9.296], [5.392, 5.117, 6.787], [9.255, 3.549, 6.42], [0.886, 5.42, 9.802], [6.6, 2.791, 7.387], [2.57, 7.121, 0.489]], "Zn": [[9.045, 5.002, 5.285], [6.284, 9.277, 7.035], [6.495, 6.641, 6.524], [9.461, 8.38, 1.937], [10.345, 10.413, 3.25], [5.986, 4.602, 8.596], [8.498, 5.563, 2.007], [2.529, 0.537, 8.647], [10.741, 9.653, 9.996], [5.772, 7.807, 9.519], [3.04, 6.127, 9.575], [8.841, 7.608, 8.56], [5.044, 10.374, 10.35], [3.635, 8.506, 7.484], [1.217, 9.9, 5.951], [4.764, 4.241, 3.269], [3.181, 6.356, 2.27], [3.907, 6.018, 5.56], [1.149, 7.199, 3.911], [4.212, 8.348, 4.189], [5.74, 1.812, 8.798], [9.331, 9.946, 7.282], [6.612, 6.988, 3.771], [0.368, 4.131, 3.208], [10.207, 1.963, 5.529]], "Zr": [[0.958, 6.53, 7.038], [2.311, 9.156, 1.1], [8.623, 2.554, 8.032], [1.347, 3.485, 8.89], [3.678, 2.885, 0.264], [7.284, 10.643, 4.256]]}}, "run_times": ["melt and quench on the learned potential PET-MAD-S 1.6 (with VASP's single points, to correct its pressure), 6 runs (99 to 103 atoms): 2,385 to 3,878 s each on 16 vCPUs (AMD EPYC).", "r²SCAN+rVV10 relaxation in VASP, 6 runs (99 to 103 atoms): 608 to 3,167 s each on 16 vCPUs (AMD EPYC, Intel Xeon).", "r²SCAN response to a field in VASP, 4 runs (99 to 103 atoms): 1,527 to 2,486 s each on 16 vCPUs (AMD EPYC).", "r²SCAN+rVV10 force constants in VASP, 4 runs (99 to 103 atoms): 1,059 to 2,220 s each on 16 vCPUs (AMD EPYC, Intel Xeon).", "r²SCAN+rVV10 elastic constants in VASP, 6 runs (99 to 103 atoms): 1,599 to 2,908 s each on 16 vCPUs (AMD EPYC).", "HSE06 levels in VASP, 4 runs (99 to 103 atoms): 216 to 486 s each on 16 vCPUs (AMD EPYC, Intel Xeon).", "r²SCAN optical spectrum in VASP, 4 runs (99 to 103 atoms): 1,383 to 2,394 s each on 16 vCPUs (AMD EPYC)."]}